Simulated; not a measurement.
{"formula": "ScNbB4", "space_group": "Immm", "property": "plasma frequency and Fermi velocity", "method": {"name": "r²SCAN", "program": "The DFT code and BoltzTraP2 26.3.1", "known_error": "In our tests on 28 metals, its plasma frequencies missed the measured ones by 13% in the median and were mostly too high, most of all in the magnets Fe and FeSn, at 1.7 and 2.6 times the measured."}, "notes": ["BoltzTraP2 interpolated the bands from 1408 irreducible k-points. The sums over the Fermi surface are at 300 K, without spin–orbit coupling. The plasma frequency is Drude's, unscreened. All electrons are taken to have one mean free path λ, which isn't calculated. Correlations that make electrons heavier are left out."], "structure": {"cell": {"a": 3.1, "b": 5.367, "c": 6.822}, "sites": [["Sc", "2a", 0, 0, 0], ["Nb", "2c", 0.5, 0.5, 0], ["B", "8l", 0, 0.3347, 0.2512]], "relaxed_in": "r²SCAN", "starting_structure": "a calculated one, made by putting other elements into a structure from the Materials Project or the Crystallography Open Database and relaxing it with the learned potential PET-OMat"}, "values": {"plasma_frequency_eV": 4.23, "rms_fermi_velocity_1e5_m_per_s": 7.1, "resistivity_times_mean_free_path_1e-16_ohm_m2": 20.5, "lowest_plasma_frequency_eV": 4.14, "highest_plasma_frequency_eV": 4.32, "resistivity_times_mean_free_path_along_best_axis_1e-16_ohm_m2": 20.0, "resistivity_times_mean_free_path_along_worst_axis_1e-16_ohm_m2": 21.1}, "ground_state": {"method": "r²SCAN", "program": "dft", "energy_above_hull_meV_per_atom": 16, "magnetic_order": "none"}, "notes_on_the_results": {"notes": ["The plasma frequency is 4.32 eV along b, 4.22 along c and 4.14 along a, with a root mean square of 4.23. On their own k-mesh, these sums have 0.13 states per eV and atom at the Fermi level.", "The resistivity times λ is 20.0 × 10⁻¹⁶ Ω m² along a, 20.5 along b and 21.1 along c, with a harmonic mean of 20.5.", "The remaining notes are on the crystal's structure and ground state.", "The crystal lies 16 meV per atom above another structure of this formula, one from our own calculations in space group P6/mmm."]}, "run_times": {"this_property": ["r²SCAN single point with band energies, 3 runs (6 atoms, 864 k-points): from 10 s (bands at 320 k-points) to 16 s (bands at 200 k-points) on 4 vCPUs (AMD EPYC), summing to 39 s.", "r²SCAN single point with band energies, 2 runs (6 atoms, 864 k-points): 10 s (bands at 1,408 k-points) and 12 s (bands at 578 k-points) on 16 vCPUs (AMD EPYC).", "BoltzTraP2, band interpolation and Boltzmann transport, 3 runs (6 atoms): from 9 s (2 bands, 200 irreducible k-points) to 14 s (3 bands, 1,408 irreducible k-points) on 4 vCPUs (AMD EPYC), summing to 32 s.", "Together these used 11 vCPU-minutes."]}}